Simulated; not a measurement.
{"subject": "A step of wet etching: the Ge–Si bond of Ge(SiH₃)₂(OH)–SiH₃, attacked in water by H₃O⁺ (hydrolysis), with 3 further water molecules", "context": "The cluster is a free molecule that stands for one site of SiGe, with no lattice to hold it. The etchant is met in acid baths. Clusters and etchants are crossed systematically, so this needn't be a workable etch, and one step's rate isn't a film's etch rate.", "cluster_smiles": "[OH][Ge:1]([SiH3])([SiH3])[SiH3:2]", "etchant_smiles": "[OH3+:3]", "numbered_atoms": "1 is the centre, 2 leaves it, and 3 or an atom like it attacks. Protons on N, O, S and halogens are free to move, so the names are of the starting forms.", "total_charge": 1, "method": {"search": "A learned potential (OrbMol-v2), with a correction for the solvent that we fitted to DFT, searched at random for the complexes, intermediates and saddles, with protons passing directly or by way of the other molecules. It kept only paths on which the named etchant breaks the named bond, though a water may bind the centre too, and which leave the cluster's other bonds whole. So an attack by another of the molecules, on another bond or on a capping group may be faster. Most of that search ran on a quicker network that we taught to copy the potential, which then refined the lowest. All structures are closed shells, so no path by way of radicals, or of the solid's own electrons and holes, was searched.", "structures_and_vibrations": "B3LYP-D4 in PySCF, in a C-PCM continuum of water with SMD's radii (but at least 2 Å for metals), then converged the lowest candidates, followed each saddle downhill to both its ends by relaxations in short steps, and gave the vibrations, by differences of its forces. Its basis is def2-SVP on H to F, and def2-TZVP on heavier atoms without the main groups' f functions, with diffuse functions on N, chalcogens and halogens. Every structure, vibration and energy here is from DFT or beyond. ", "energies": "Final energies are single points by PySCF, in the def2-TZVPD basis with density fitting, in SMD's continuum of water at 25 °C, with SMD18's radii for Br and I and at least 2 Å for each metal. Elements past Kr have def2's scalar-relativistic core potentials, and there is no other relativity, no spin–orbit coupling and no counterpoise correction. The second continuum is C-PCM, with 1.2 times the van der Waals radii (1.32 Å for H, and at least 2.4 Å for metals) and no surface tensions. The values in a vacuum are on the same structures. There most ions with two or more negative charges don't bind their last electrons, which only the basis holds in. CCSD(T) is a composite estimate of its basis limit in a vacuum, with ωB97M-V's solvation energy added: Hartree–Fock in quadruple zeta, MP2's correlation extrapolated from triple and quadruple zeta (both by PySCF), and Psi4's DLPNO-CCSD(T) less its local MP2 in triple zeta, with its normal cut-offs, but for a tight one on pairs and looser ones on triples. The bases are jun-cc-pV(n+d)Z for H, B to F and Al to Cl, cc-pwCVnZ for the d block, and aug-cc-pwCVnZ less its highest diffuse shell for the heavier p block, with core potentials from Cu on. The d block's outer cores and the heavier p block's d shells are correlated, and other cores are frozen. On 14 small reactions of ours, the local approximation was 0.014 eV (0.6% of their mean size) from canonical CCSD(T) on average, and at most 0.04 eV (3%), and bound every complex a little too weakly.", "charges_and_bond_orders": "Charges, Wiberg's bond orders (both in intrinsic atomic orbitals) and frontier levels are ωB97M-V's in SMD. Atoms are numbered by their lines in that point's own structure, and angles are in degrees.", "free_energies": "A free energy adds to each method's energy the zero-point and thermal terms of a rigid rotor and harmonic oscillator, with Grimme's free-rotor entropy for soft modes, at 1 mol/L. Each state is the lowest arrangement that was found for it, with no symmetry number or entropy of conformers, so values are for one bond. Changes of conformer and of hydrogen bonds, the moves of protons away from an intermediate's centre or within the reactants' and products' complexes, and a metal's uptake of water are all taken to be fast.", "barriers_and_rates": "The barrier is the largest rise in free energy along the path, from the separate reactants, their complex, or any intermediate that is reached before that rise's top. B3LYP-D4, with estimated thermal terms, judges which minima off the path are so reached. But where such a minimum seemed deep enough to raise the barrier, and its way in lay within about 30 kJ/mol of that top, ωB97M-V at 25 °C settles it for all methods. Every method's barrier is along the path that is lowest by ωB97M-V, which needn't be its own lowest. Rates are Eyring's, with no tunnelling or recrossing. The continuum is that of pure water at 25 °C at every temperature, which is a rough stand-in for a hot or concentrated bath, and its own entropy is counted in the energy. Bringing molecules together costs a gas's entropy here, so a barrier from the separate reactants probably grows too fast with temperature, by roughly 15 kJ/mol in 100 K, and these rates give no reliable activation energy."}, "known_errors": "These calculations missed their check against measurements, in every method. On 31 measured rates of molecules in water, ωB97M-V's barriers are 13 kJ/mol (17%) off on average, which is over a hundredfold in rate. It orders 49 of 53 clearly different pairs of molecules' rates rightly, but its differences are about as far off as the measured ones are large. Against 19 etch rates of Si, Ge and their compounds, each taken as one site's barrier, it's 27 kJ/mol (30%) off, and orders only 16 of 21 clear pairs rightly, so it doesn't predict selectivities. Its 22 activation energies are 30 kJ/mol (51%) too low on average. No molecule tested an oxidation, fluoride's attack on Si, or any bond of Si or Ge but Si–O, and nothing tested HfO₂, ZrO₂, a low-k film or any III–V compound but AlN. For bonds of Ge, ωB97M-V rightly makes SiGe slower than Si in TMAH, but with a barrier 40 kJ/mol (46%) too high. That of Ge in H₂O₂ is 57 (83%) too high, which wrongly makes it slower than Si there, though it really etches far faster. H₃O⁺ has to stay beside the bond, and one of its own few waters attacks, so its barrier is probably higher than in a bath. Water's own path also runs in such a bath, so a barrier above water's doesn't mean that this etchant slows the step. In our own tests, three new searches in place of the one, with an earlier and less thorough way of following them up, moved 102 barriers by 4 kJ/mol (6%) on average, 13 of them by over 10, and by at most 26. Converging and vibrating the structures again in a triple-zeta basis on every atom moved 21 smaller cases' barriers by 1.2 kJ/mol (1.4%) on average, and by at most 4. The forces leave out the grid's response. Adding it, on a finer grid, moved 34 structures' free energies by 0.3 kJ/mol on average (0.4% of a typical barrier), and by at most 3.", "separate_reactants": {"about": "The zero of every level is the cluster alone at 1 mol/L, and the etchant together with its waters at 1 mol/L, each in the continuum.", "cluster": {"centre": "Ge2", "centre's_charge": 0.33, "centre's_neighbours": [{"atoms": "Ge2–Si5", "group": "SiH₃, which leaves", "length_ang": 2.404, "bond_order": 0.96, "charge": 0.42}, {"atoms": "Ge2–O1", "group": "OH", "length_ang": 1.852, "bond_order": 0.73, "charge": -0.89, "hydrogen_bonds_accepted": 0, "angle_from_the_leaving_atom": 107}, {"atoms": "Ge2–Si3", "group": "SiH₃", "length_ang": 2.396, "bond_order": 0.97, "charge": 0.44, "angle_from_the_leaving_atom": 113}, {"atoms": "Ge2–Si4", "group": "SiH₃", "length_ang": 2.404, "bond_order": 0.96, "charge": 0.42, "angle_from_the_leaving_atom": 113}], "highest_filled_eV": -9.252, "lowest_empty_eV": 0.746}, "etchant_with_its_waters": {"molecules": "H₃O⁺ + 3 H₂O", "highest_filled_eV": -12.24, "imaginary_modes_counted_as_real_per_cm": ["30i"]}}, "mechanism": "direct: no adduct of the new group was found to lie on the path", "lowest_path_found": [{"point": "the reactants' complex", "molecules": "GeSi₃H₁₁O⁺ + 4 H₂O", "free_energy_at_25_C_kJ_per_mol": {"ωB97M-V": 20.3, "PBE0-D3(BJ)": 16.4, "r²SCAN-D4": 20.1, "LC-ωPBE-D3(BJ)": 21.4, "ωB97M-V in C-PCM": 17.5}, "energy_without_thermal_terms_by_ωB97M-V_kJ_per_mol": -44.5, "centre": "Ge2", "centre's_charge": 0.27, "centre's_neighbours": [{"atoms": "Ge2–Si5", "group": "SiH₃, which leaves", "length_ang": 2.405, "bond_order": 0.97, "charge": 0.45}, {"atoms": "Ge2–O1", "group": "OH₂", "length_ang": 1.929, "bond_order": 0.6, "charge": -0.69, "hydrogen_bonds_accepted": 0, "angle_from_the_leaving_atom": 105}, {"atoms": "Ge2–Si3", "group": "SiH₃", "length_ang": 2.402, "bond_order": 0.97, "charge": 0.47, "angle_from_the_leaving_atom": 116}, {"atoms": "Ge2–Si4", "group": "SiH₃", "length_ang": 2.402, "bond_order": 0.97, "charge": 0.47, "angle_from_the_leaving_atom": 116}], "imaginary_modes_counted_as_real_per_cm": ["13i"]}, {"point": "saddle 1", "what": "Between the two ends of its descents, Ge2–O9 forms, Ge2–Si5 breaks and H10 moves from O1 to Si5.", "unstable_mode_per_cm": "598i", "that_mode_mostly_changes": ["Si5–H10", "O1–H10"], "free_energy_at_25_C_kJ_per_mol": {"ωB97M-V": 181.1, "PBE0-D3(BJ)": 176.8, "r²SCAN-D4": 174.4, "LC-ωPBE-D3(BJ)": 191.1, "ωB97M-V in C-PCM": 188.6}, "energy_without_thermal_terms_by_ωB97M-V_kJ_per_mol": 132.0, "centre": "Ge2", "centre's_charge": 0.74, "centre's_neighbours": [{"atoms": "Ge2–Si5", "group": "SiH₃, which leaves", "length_ang": 3.46, "bond_order": 0.12, "charge": -0.11}, {"atoms": "Ge2–O1", "group": "OH₂", "length_ang": 1.921, "bond_order": 0.57, "charge": -0.7, "hydrogen_bonds_accepted": 0, "angle_from_the_leaving_atom": 63}, {"atoms": "Ge2–Si3", "group": "SiH₃", "length_ang": 2.406, "bond_order": 0.94, "charge": 0.47, "angle_from_the_leaving_atom": 81}, {"atoms": "Ge2–Si4", "group": "SiH₃", "length_ang": 2.405, "bond_order": 0.95, "charge": 0.49, "angle_from_the_leaving_atom": 84}, {"atoms": "Ge2–O9", "group": "OH₂", "length_ang": 1.9, "bond_order": 0.62, "charge": -0.68, "hydrogen_bonds_accepted": 0, "angle_from_the_leaving_atom": 158}], "other_changing_bonds": [{"atoms": "O1–H10", "length_ang": 1.111, "bond_order": 0.51}, {"atoms": "Si5–H10", "length_ang": 2.031, "bond_order": 0.34}]}, {"point": "the products' complex", "molecules": "GeSi₂H₈O₂ + SiH₄ + H₃O⁺ + 2 H₂O", "free_energy_at_25_C_kJ_per_mol": {"ωB97M-V": 11.5, "PBE0-D3(BJ)": 23.9, "r²SCAN-D4": 16.1, "LC-ωPBE-D3(BJ)": 17.9, "ωB97M-V in C-PCM": 14.8}, "energy_without_thermal_terms_by_ωB97M-V_kJ_per_mol": -45.2, "centre": "Ge2", "centre's_charge": 0.82, "centre's_neighbours": [{"atoms": "Ge2–Si5", "group": "SiH₄, which leaves", "length_ang": 4.151, "bond_order": 0, "charge": 0.58}, {"atoms": "Ge2–O1", "group": "OH", "length_ang": 1.837, "bond_order": 0.74, "charge": -0.83, "hydrogen_bonds_accepted": 1}, {"atoms": "Ge2–Si3", "group": "SiH₃", "length_ang": 2.403, "bond_order": 0.95, "charge": 0.44}, {"atoms": "Ge2–Si4", "group": "SiH₃", "length_ang": 2.409, "bond_order": 0.94, "charge": 0.45}, {"atoms": "Ge2–O8", "group": "OH", "length_ang": 1.849, "bond_order": 0.7, "charge": -0.79, "hydrogen_bonds_accepted": 1}], "imaginary_modes_counted_as_real_per_cm": ["83i"]}], "barrier": {"at_25_C_kJ_per_mol": {"ωB97M-V": 181.1, "PBE0-D3(BJ)": 176.8, "r²SCAN-D4": 174.4, "LC-ωPBE-D3(BJ)": 191.1, "ωB97M-V in C-PCM": 188.6}, "range_over_the_methods_kJ_per_mol": 16.7, "that_range_as_percent_of_ωB97M-V's_barrier": 9, "by_ωB97M-V_it_runs": "from the separate reactants to saddle 1", "its_parts_by_ωB97M-V_kJ_per_mol": {"energy_in_a_vacuum": 138.7, "the_continuum": -6.7, "zero_point_energy": -6.3, "thermal_enthalpy": -1.7, "minus_T_times_entropy": 57.1}, "the_same_rise_by_the_structures'_B3LYP-D4_kJ_per_mol": 181.3}, "rates": [{"celsius": 25, "barrier_by_ωB97M-V_kJ_per_mol": 181.1, "log10_of_the_rate_per_second_with_1_mol_per_L_of_etchant": {"ωB97M-V": -18.9, "PBE0-D3(BJ)": -18.2, "r²SCAN-D4": -17.8, "LC-ωPBE-D3(BJ)": -20.7, "ωB97M-V in C-PCM": -20.2}, "log10_of_the_dilute_rate_constant_from_the_separate_reactants_by_ωB97M-V_L_per_mol_s": -18.9}, {"celsius": 80, "barrier_by_ωB97M-V_kJ_per_mol": 191.6, "log10_of_the_rate_per_second_with_1_mol_per_L_of_etchant": {"ωB97M-V": -15.5, "PBE0-D3(BJ)": -14.8, "r²SCAN-D4": -14.5, "LC-ωPBE-D3(BJ)": -16.9, "ωB97M-V in C-PCM": -16.6}}, {"celsius": 160, "barrier_by_ωB97M-V_kJ_per_mol": 206.8, "log10_of_the_rate_per_second_with_1_mol_per_L_of_etchant": {"ωB97M-V": -12.0, "PBE0-D3(BJ)": -11.5, "r²SCAN-D4": -11.2, "LC-ωPBE-D3(BJ)": -13.2, "ωB97M-V in C-PCM": -12.9}}], "another_path": {"mechanism": "dissociative: the bond breaks before the new group binds", "points": ["the reactants' complex", {"point": "saddle 2", "what": "Between the two ends of its descents, Ge2–Si5 breaks, H22 moves from O6 to O9 and H27 moves from O9 to Si5.", "unstable_mode_per_cm": "1247i", "that_mode_mostly_changes": ["O9–H27", "Si5–H27"], "free_energy_at_25_C_kJ_per_mol": {"ωB97M-V": 195.3, "PBE0-D3(BJ)": 185.7, "r²SCAN-D4": 177.2, "LC-ωPBE-D3(BJ)": 201.3, "ωB97M-V in C-PCM": 195.5}, "energy_without_thermal_terms_by_ωB97M-V_kJ_per_mol": 139.5, "centre": "Ge2", "centre's_charge": 0.52, "centre's_neighbours": [{"atoms": "Ge2–Si5", "group": "SiH₄, which leaves", "length_ang": 2.704, "bond_order": 0.43, "charge": 0.53}, {"atoms": "Ge2–O1", "group": "OH", "length_ang": 1.807, "bond_order": 0.81, "charge": -0.81, "hydrogen_bonds_accepted": 1, "angle_from_the_leaving_atom": 123}, {"atoms": "Ge2–Si3", "group": "SiH₃", "length_ang": 2.411, "bond_order": 0.94, "charge": 0.48, "angle_from_the_leaving_atom": 98}, {"atoms": "Ge2–Si4", "group": "SiH₃", "length_ang": 2.41, "bond_order": 0.94, "charge": 0.49, "angle_from_the_leaving_atom": 93}], "other_changing_bonds": [{"atoms": "Si5–H27", "length_ang": 1.729, "bond_order": 0.45}, {"atoms": "O9–H27", "length_ang": 1.462, "bond_order": 0.21}]}, {"point": "intermediate 1", "what": "an intermediate with the bond broken and nothing in its place", "molecules": "GeSi₂H₇O⁺ + SiH₄ + 4 H₂O", "free_energy_at_25_C_kJ_per_mol": {"ωB97M-V": 128.0, "PBE0-D3(BJ)": 137.8, "r²SCAN-D4": 131.6, "LC-ωPBE-D3(BJ)": 145.2, "ωB97M-V in C-PCM": 127.3}, "energy_without_thermal_terms_by_ωB97M-V_kJ_per_mol": 70.9, "centre": "Ge2", "centre's_charge": 0.73, "centre's_neighbours": [{"atoms": "Ge2–Si5", "group": "SiH₄, which leaves", "length_ang": 3.35, "bond_order": 0.11, "charge": 0.71}, {"atoms": "Ge2–O1", "group": "OH", "length_ang": 1.771, "bond_order": 0.93, "charge": -0.8, "hydrogen_bonds_accepted": 1, "angle_from_the_leaving_atom": 110}, {"atoms": "Ge2–Si3", "group": "SiH₃", "length_ang": 2.415, "bond_order": 0.93, "charge": 0.51, "angle_from_the_leaving_atom": 91}, {"atoms": "Ge2–Si4", "group": "SiH₃", "length_ang": 2.424, "bond_order": 0.92, "charge": 0.49, "angle_from_the_leaving_atom": 90}]}, {"point": "held point 1", "what": "No lower saddle was found for this part, in which Ge2–O8 forms. In its place this is the structure relaxed with Ge2–O8 held apart, from which DFT falls to the bonded side when it's let go.", "force_left_on_that_bond_eV_per_ang": 0.14, "free_energy_at_25_C_kJ_per_mol": {"ωB97M-V": 116.9, "PBE0-D3(BJ)": 139.2, "r²SCAN-D4": 130.5, "LC-ωPBE-D3(BJ)": 135.8, "ωB97M-V in C-PCM": 114.7}, "energy_without_thermal_terms_by_ωB97M-V_kJ_per_mol": 67.9, "note": "By ωB97M-V, with the thermal terms, it lies under a neighbouring minimum, and so is no barrier from that side.", "centre": "Ge2", "centre's_charge": 0.73, "centre's_neighbours": [{"atoms": "Ge2–Si5", "group": "SiH₄, which leaves", "length_ang": 3.278, "bond_order": 0.11, "charge": 0.71}, {"atoms": "Ge2–O1", "group": "OH", "length_ang": 1.788, "bond_order": 0.88, "charge": -0.85, "hydrogen_bonds_accepted": 0, "angle_from_the_leaving_atom": 77}, {"atoms": "Ge2–Si3", "group": "SiH₃", "length_ang": 2.404, "bond_order": 0.94, "charge": 0.51, "angle_from_the_leaving_atom": 105}, {"atoms": "Ge2–Si4", "group": "SiH₃", "length_ang": 2.412, "bond_order": 0.93, "charge": 0.5, "angle_from_the_leaving_atom": 99}, {"atoms": "Ge2–O8", "group": "OH₂", "length_ang": 3.455, "bond_order": 0, "charge": -0.82, "hydrogen_bonds_accepted": 0, "angle_from_the_leaving_atom": 161}]}, "the products' complex"], "barrier_at_25_C_kJ_per_mol": {"ωB97M-V": 195.3, "PBE0-D3(BJ)": 185.7, "r²SCAN-D4": 177.2, "LC-ωPBE-D3(BJ)": 201.3, "ωB97M-V in C-PCM": 195.5}}, "other_minima": [{"point": "intermediate 2", "what": "an adduct", "molecules": "GeSi₃H₁₃O₂⁺ + 3 H₂O", "free_energy_at_25_C_kJ_per_mol": {"ωB97M-V": 11.7, "PBE0-D3(BJ)": 19.8, "r²SCAN-D4": 21.8, "LC-ωPBE-D3(BJ)": 15.4, "ωB97M-V in C-PCM": 8.3}, "energy_without_thermal_terms_by_ωB97M-V_kJ_per_mol": -42.2, "centre": "Ge2", "centre's_charge": 0.25, "centre's_neighbours": [{"atoms": "Ge2–Si5", "group": "SiH₃, which leaves", "length_ang": 2.399, "bond_order": 0.97, "charge": 0.46}, {"atoms": "Ge2–O1", "group": "OH₂", "length_ang": 2.493, "bond_order": 0.17, "charge": -0.76, "hydrogen_bonds_accepted": 0, "angle_from_the_leaving_atom": 82}, {"atoms": "Ge2–Si3", "group": "SiH₃", "length_ang": 2.397, "bond_order": 0.97, "charge": 0.47, "angle_from_the_leaving_atom": 118}, {"atoms": "Ge2–Si4", "group": "SiH₃", "length_ang": 2.395, "bond_order": 0.97, "charge": 0.48, "angle_from_the_leaving_atom": 119}, {"atoms": "Ge2–O8", "group": "OH₂", "length_ang": 2.043, "bond_order": 0.46, "charge": -0.7, "hydrogen_bonds_accepted": 0, "angle_from_the_leaving_atom": 99}], "imaginary_modes_counted_as_real_per_cm": ["55i", "45i"]}], "net_reaction": {"about": "That bond's reaction with the neutral reagent, between separate molecules in the continuum with no explicit water, each at 1 mol/L but for water, which is pure. Against eight measured equilibria, ωB97M-V's net reactions are 28 kJ/mol (109%) too favourable for the four in which HF replaces a borate's OH, and 6 (47%) off on average for the rest.", "smiles": "O + [OH][Ge]([SiH3])([SiH3])[SiH3] >> [OH][Ge]([OH])([SiH3])[SiH3] + [SiH4]", "free_energy_at_25_C_kJ_per_mol": {"ωB97M-V": -26.0, "PBE0-D3(BJ)": -9.1, "r²SCAN-D4": -21.6, "LC-ωPBE-D3(BJ)": -15.9, "CCSD(T)": -18.8, "ωB97M-V in C-PCM": -27.4}, "energy_without_thermal_terms_by_ωB97M-V_kJ_per_mol": -8.1}, "other_saddles_or_held_points": {"about": "These are the structures' own B3LYP-D4 energies, with no thermal terms, above the reactants' complex. None is on the paths above.", "list": [{"between": ["the reactants' complex", "intermediate 2"], "is_a_saddle": false, "energy_kJ_per_mol": 24.3, "changing_bonds_ang": ["Ge–O 3.46"]}, {"between": ["the products' complex", "intermediate 2"], "is_a_saddle": true, "energy_kJ_per_mol": 198.3, "changing_bonds_ang": ["O–H 1.11", "Ge–Si 3.46", "Ge–O 1.94", "Ge–O 2.65", "Si–H 2.04"]}]}, "starts_in_the_search": 9698, "series": ["Ge–SiH₃, with OH or SiH₃ on the centre, in which what changes is the number of SiH₃ groups on the centre", "Ge(OH)–SiH₃, with SiH₃ or GeH₃ on the centre, in which what changes is the number of GeH₃ groups on the centre", "M(OH) with three M′H₃ groups, one of which leaves, in which what changes is the elements M and M′", "Ge(SiH₃)₂(OH)–SiH₃ with each etchant"], "structures_ang": {"the separate cluster": ["O 1.787 0.954 -0.810", "Ge 0.280 0.121 -0.129", "Si 0.754 -2.191 -0.544", "Si 0.159 0.656 2.212", "Si -1.613 0.937 -1.366", "H 1.730 1.917 -0.717", "H 2.006 -2.586 0.151", "H -0.370 -3.017 -0.034", "H 0.911 -2.425 -2.002", "H 1.381 0.179 2.909", "H 0.044 2.127 2.390", "H -1.032 0.000 2.812", "H -1.741 2.407 -1.185", "H -2.851 0.278 -0.875", "H -1.443 0.642 -2.812"], "the reactants' complex": ["O -0.004 1.069 -0.827", "Ge 0.272 -0.708 -1.527", "Si -1.455 -0.836 -3.191", "Si 2.505 -0.561 -2.401", "Si -0.006 -2.157 0.372", "O -2.293 1.399 0.204", "O 1.730 1.736 0.919", "O -1.960 0.477 2.706", "O 0.783 0.533 3.195", "H 0.691 1.368 -0.127", "H -1.289 0.281 -4.154", "H -1.311 -2.137 -3.890", "H -2.785 -0.754 -2.541", "H 3.468 -0.354 -1.293", "H 2.582 0.566 -3.361", "H 2.796 -1.841 -3.092", "H -1.375 -2.005 0.921", "H 0.205 -3.553 -0.086", "H 0.997 -1.811 1.409", "H -0.943 1.233 -0.416", "H -2.548 2.333 0.263", "H 1.016 0.951 4.040", "H 1.779 2.694 1.059", "H 1.430 1.353 1.781", "H -2.205 1.081 1.146", "H -2.236 -0.452 2.737", "H 1.153 -0.364 3.247", "H -0.996 0.462 2.907"], "saddle 1": ["O -0.558 0.553 -0.962", "Ge 0.373 0.285 0.696", "Si -0.862 -1.302 2.016", "Si 1.293 2.426 1.295", "Si -2.644 1.971 0.865", "O -1.355 -1.760 -1.973", "O 1.025 -2.851 -1.121", "O 3.257 0.708 -1.640", "O 1.809 -0.697 -0.068", "H -1.409 1.077 -0.477", "H 0.097 -2.269 2.602", "H -1.818 -1.976 1.109", "H -1.560 -0.535 3.071", "H 2.752 2.253 1.488", "H 1.003 3.360 0.185", "H 0.632 2.843 2.550", "H -3.845 1.147 1.258", "H -2.241 2.552 2.198", "H -3.294 3.168 0.214", "H -0.895 -0.302 -1.383", "H -1.542 -1.778 -2.926", "H -2.165 -2.083 -1.543", "H 0.128 -2.600 -1.448", "H 0.882 -3.552 -0.464", "H 4.141 0.339 -1.802", "H 2.858 0.804 -2.520", "H 2.402 -0.175 -0.725", "H 1.537 -1.608 -0.495"], "the products' complex": ["O 2.542 1.034 0.196", "Ge 0.738 1.383 0.174", "Si -0.039 0.283 2.163", "Si 0.347 3.698 -0.369", "Si -3.142 0.176 -0.676", "O 0.857 -2.099 -1.116", "O 3.022 -1.637 0.148", "O 0.091 0.336 -1.206", "O -0.834 -3.461 0.296", "H 3.043 1.521 -0.478", "H 0.876 0.656 3.269", "H -0.009 -1.181 1.940", "H -1.417 0.733 2.467", "H 1.085 4.532 0.609", "H -1.109 3.961 -0.283", "H 0.841 3.949 -1.745", "H -2.630 1.516 -0.306", "H -2.468 -0.861 0.140", "H -4.601 0.126 -0.402", "H -2.912 -0.081 -2.117", "H 1.732 -2.004 -0.574", "H 0.500 -1.139 -1.204", "H 2.940 -0.649 0.217", "H 3.034 -1.962 1.062", "H 0.167 0.741 -2.085", "H 0.187 -2.635 -0.565", "H -1.487 -2.855 0.685", "H -1.356 -4.079 -0.242"], "saddle 2": ["O -1.025 0.109 -1.129", "Ge 0.624 -0.612 -0.972", "Si 0.530 -3.020 -1.055", "Si 2.063 0.867 -2.217", "Si 2.114 -0.374 1.272", "O -1.226 2.503 1.964", "O -2.689 -1.275 0.570", "O -1.094 2.810 -0.731", "O -0.654 -0.094 1.993", "H -1.712 -0.385 -0.620", "H 1.786 -3.543 -0.471", "H 0.388 -3.421 -2.473", "H -0.648 -3.435 -0.257", "H 3.226 0.079 -2.685", "H 2.491 1.957 -1.310", "H 1.265 1.390 -3.349", "H 2.029 -1.422 2.309", "H 2.302 0.991 1.804", "H 3.154 -0.716 0.271", "H -1.182 2.724 0.997", "H -0.528 3.030 2.382", "H -0.877 0.886 1.996", "H -2.687 -2.242 0.481", "H -3.614 -1.027 0.725", "H -1.872 3.201 -1.156", "H -1.139 1.844 -0.938", "H 0.408 -0.274 1.006", "H -1.433 -0.554 1.594"], "intermediate 1": ["O 1.595 -0.485 0.798", "Ge 0.765 1.073 0.941", "Si 0.084 1.368 3.240", "Si 1.195 2.580 -0.909", "Si -2.421 0.767 -0.048", "O -0.003 -1.012 -2.794", "O 0.001 -2.660 1.408", "O -1.533 -1.907 -0.725", "O 2.438 -0.791 -1.663", "H 1.965 -0.652 -0.128", "H 1.115 2.221 3.871", "H 0.026 0.015 3.835", "H -1.240 2.028 3.204", "H 0.627 1.939 -2.114", "H 2.665 2.727 -0.981", "H 0.515 3.852 -0.581", "H -2.589 2.185 0.348", "H -3.230 -0.128 0.796", "H -2.551 0.599 -1.504", "H -2.239 -2.544 -0.908", "H -0.313 -0.107 -2.956", "H -0.579 -1.350 -2.062", "H 0.656 -1.938 1.266", "H -0.949 0.494 0.306", "H 1.575 -0.911 -2.143", "H -1.022 -2.279 0.037", "H 0.502 -3.482 1.296", "H 2.946 -1.600 -1.829"], "held point 1": ["O 0.604 1.809 -1.591", "Ge 0.151 0.373 -0.627", "Si 0.723 -1.519 -1.995", "Si -1.337 0.948 1.182", "Si 2.981 1.321 0.730", "O -1.808 -3.068 0.711", "O 0.080 4.120 -0.278", "O -2.911 -1.163 -1.078", "O 0.493 -1.622 1.234", "H 0.384 2.672 -1.150", "H 2.141 -1.831 -1.702", "H 0.551 -1.090 -3.402", "H -0.169 -2.643 -1.653", "H -2.030 -0.263 1.658", "H -0.482 1.544 2.235", "H -2.282 1.949 0.639", "H 3.706 0.675 1.845", "H 3.769 1.386 -0.516", "H 2.384 2.618 1.106", "H -1.697 -3.949 0.319", "H -0.261 -2.243 1.106", "H -2.373 -3.210 1.487", "H 0.518 4.078 0.587", "H -0.854 4.287 -0.074", "H -2.544 -1.858 -0.489", "H -2.839 -1.536 -1.969", "H 1.290 -2.172 1.247", "H 1.813 0.388 0.438"], "intermediate 2": ["O -0.258 2.150 -1.469", "Ge 0.408 0.281 0.040", "Si 1.540 2.033 1.220", "Si 1.424 -0.621 -1.933", "Si -1.969 0.112 0.316", "O 0.237 -0.651 3.761", "O -0.085 -3.491 0.475", "O 0.966 -1.228 1.299", "O -1.680 1.350 -3.633", "H -2.637 1.404 -3.486", "H 2.508 1.443 2.178", "H 2.259 2.887 0.243", "H 0.548 2.854 1.957", "H 2.150 -1.872 -1.602", "H 0.368 -0.906 -2.935", "H 2.373 0.377 -2.486", "H -2.272 -1.009 1.241", "H -2.612 -0.142 -0.997", "H -2.491 1.379 0.885", "H -0.597 -0.153 3.748", "H 0.873 -0.055 4.188", "H -0.786 1.883 -2.267", "H -0.950 -3.660 0.883", "H 0.441 -4.283 0.670", "H 0.581 -2.121 1.038", "H 0.698 -1.051 2.252", "H 0.472 2.686 -1.814", "H -1.508 0.404 -3.770"]}, "run_times": ["search by a learned potential (OrbMol-v2) plus a model of solvation (28 atoms): 960 s on 32 vCPUs (Intel Xeon).", "convergence of saddles, with the descents to their ends, by B3LYP-D4 in C-PCM water, in PySCF, 5 runs (28 atoms): 488 to 1,455 s each on 8 vCPUs (AMD EPYC, Intel Xeon).", "relaxation of the lowest candidates by B3LYP-D4 in C-PCM water, in PySCF, 6 runs (28 atoms): 139 to 602 s each on 8 vCPUs (AMD EPYC, Intel Xeon).", "vibrations by B3LYP-D4 in C-PCM water, in PySCF, 7 runs (28 atoms): 479 to 808 s each on 32 vCPUs (AMD EPYC, Intel Xeon).", "def2-TZVPD single points in PySCF, in four functionals in SMD water, and in ωB97M-V also in C-PCM and a vacuum, 14 runs (3 to 28 atoms): 18 to 1,068 s each on 4 vCPUs (AMD EPYC, Intel Xeon).", "search by a learned potential (OrbMol-v2) plus a model of solvation, 3 runs (13 to 15 atoms): 30 to 310 s each on 16 vCPUs (AMD EPYC).", "relaxation of the lowest candidates by B3LYP-D4 in C-PCM water, in PySCF, 5 runs (3 to 15 atoms): 15 to 128 s each on 4 vCPUs (AMD EPYC).", "vibrations by B3LYP-D4 in C-PCM water, in PySCF, 2 runs (13 to 15 atoms): 110 to 193 s each on 16 vCPUs (AMD EPYC, Intel Xeon).", "vibrations by B3LYP-D4 in C-PCM water, in PySCF, 3 runs (3 to 13 atoms): 7 to 149 s each on 4 vCPUs (AMD EPYC, Intel Xeon).", "search by a learned potential (OrbMol-v2) plus a model of solvation, 2 runs (3 to 5 atoms): 10 to 16 s each on 4 vCPUs (AMD EPYC)."]}